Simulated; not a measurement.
{"material": "Ag(001) on TaN(11−20) (ε-TaN structure)", "family": "metal films on conducting carbides and nitrides", "design": {"metal": "Ag(001)", "substrate": "epsilon-TaN(11-20)"}, "interface": "Ag(001) on TaN(11−20) (ε-TaN structure)", "metal_structure": "fcc", "model": "A clean film on a clean face, at 0 K. It is strained to a common cell with at least six of its atoms to a layer, and never to a smaller one or a multiple of that, even where the two lattices match, so it usually meets the face at many different sites. The work of adhesion is the work to part them, or twice the metal's surface energy if that is less. The contact angle follows from it by the Young–Dupré equation.", "method": "r²SCAN+rVV10 with PAW at 450 eV, in the DFT code. The learned potential PET-MAD searched for the face's reconstruction and the film's placing, and DFT relaxed the lowest that it found, with the ceramic's lower half held and the film's outer layers rigid. There is no dipole correction. Each material's crystal and surface energy, and an insulator's band edges, were calculated once beforehand, and aren't among this design's timed runs.", "check_against_measurements": {"summary": "The work of adhesion was compared with published wetting, mostly read at second hand (Samsonov 1980, Xiao 1996, Nicholas 1998, Frage 2002, and others). Nearly all is of liquid drops, whose works were divided by 0.78, the median ratio of the liquids' measured tensions to the calculated surface energies. Only six pairs on these crystals were scored, too few for a verdict. Changes between Ag, Cu, Co and Ni on TiN were 0.89 J/m² off, against 1.68 for predicting none. The one change of substrate was 2.7 J/m² off, against a single doubtful angle for Co on ZrN, so the least change is supported only for a change of metal. On TiN and TiC, Ag, Cu, Co and Sn came out 0.5 to 1.2 J/m² too high. Pairs that reacted in the laboratory or were disputed were left out, though some are allowed here, such as Co on TiC. The angle was not scored, and the height is unchecked. Those six are all on the rock salt structure. Two that were found later, Cu on Mo₂C and Ag on Ti₂SnC, were missed by 0.1 and 0.2 J/m². The second was calculated to wet fully, so its value is just twice silver's surface energy. The other structures are unchecked, as are films of Sb, Bi and compounds.", "properties": {"work of adhesion": {"bar": "missed, with an error in a change of 1.30 J/m² where at most 0.45 was allowed, on 4 independent changes where 8 were needed", "least_change_taken_as_resolved": "1.5 J/m²"}}}, "known_limit": "The work to part is the strained film's, while the metal's surface energy is the unstrained one. The contact angle, the cap on the work of adhesion and any interface energy therefore mix the two, and may be biased where the strain changes the film's area by over 5%, as it does in this cell. The size of that bias wasn't calculated.", "work_of_adhesion_J_per_m2": 1.32, "work_to_part_J_per_m2": 1.32, "work_to_part_before_sides_relax_J_per_m2": 1.38, "work_to_part_by_PET_MAD_J_per_m2": 0.85, "given_back_as_sides_relax_J_per_m2": {"film": 0.03, "ceramic": 0.03}, "contact_angle_degrees": 89, "metal_surface_energy_J_per_m2": 1.29, "ceramic_surface_energy_mean_of_both_faces_J_per_m2": 2.79, "first_layer_above_highest_ceramic_atom_angstrom": 2.2, "first_layer_to_nearest_ceramic_atom": {"Ag–Ta": {"least_angstrom": 3.01, "mean_angstrom": 3.16, "film_atoms": 10, "film_atoms_near_the_least": 9, "near_means_within_angstrom": 0.35}, "Ag–N": {"least_angstrom": 2.29, "mean_angstrom": 2.48, "film_atoms": 10, "film_atoms_near_the_least": 9, "near_means_within_angstrom": 0.35}}, "in_the_top_angstrom_of_a_cell_of_the_bare_face": "3 N and 3 Ta", "area_angstrom2": 78.3, "film_principal_strains": [-0.0137, -0.0439], "angle_as_laid_between_film_shortest_in_plane_bond_and_face_shortest_repeat_degrees": 19.0, "k_mesh": [3, 3, 1], "crystals": ["TaN is indexed in P-62m, with a = 5.189 Å, c = 2.904 Å, as DFT relaxed it. It started from the Crystallography Open Database's entry 2106407, which PET-MAD relaxed first."], "structure_relaxed_by_PET_MAD": {"cell_angstrom": [[0.0, 8.713, 0.0], [-8.988, 0.0, 0.0], [0.0, 0.0, 28.738]], "elements": ["Ta", "Ta", "Ta", "Ta", "Ta", "Ta", "Ta", "Ta", "Ta", "N", "N", "N", "N", "N", "N", "N", "N", "N", "Ta", "Ta", "Ta", "Ta", "Ta", "Ta", "Ta", "Ta", "Ta", "N", "N", "N", "N", "N", "N", "N", "N", "N", "Ta", "Ta", "Ta", "Ta", "Ta", "Ta", "Ta", "Ta", "Ta", "N", "N", "N", "N", "N", "N", "N", "N", "N", "Ta", "Ta", "Ta", "Ta", "Ta", "Ta", "Ta", "Ta", "Ta", "N", "N", "N", "N", "N", "N", "N", "N", "N", "Ag", "Ag", "Ag", "Ag", "Ag", "Ag", "Ag", "Ag", "Ag", "Ag", "Ag", "Ag", "Ag", "Ag", "Ag", "Ag", "Ag", "Ag", "Ag", "Ag", "Ag", "Ag", "Ag", "Ag", "Ag", "Ag", "Ag", "Ag", "Ag", "Ag", "Ag", "Ag", "Ag", "Ag", "Ag", "Ag", "Ag", "Ag", "Ag", "Ag"], "positions_angstrom": [[-2.825, 1.452, 6.363], [-2.825, 4.356, 6.363], [-2.825, 7.26, 6.363], [-0.002, 0.0, 6.491], [-0.002, 2.905, 6.491], [-0.002, 5.809, 6.491], [-6.167, 1.452, 6.363], [-6.167, 4.356, 6.363], [-6.167, 7.26, 6.363], [-4.496, 8.713, 6.464], [-4.496, 2.904, 6.464], [-4.496, 5.808, 6.464], [-7.264, 8.712, 5.5], [-7.264, 2.904, 5.5], [-7.264, 5.808, 5.5], [-1.728, 0.0, 5.5], [-1.728, 2.904, 5.5], [-1.728, 5.809, 5.5], [-7.449, 1.452, 8.846], [-7.449, 4.356, 8.846], [-7.449, 7.26, 8.846], [-4.494, 8.713, 8.682], [-4.494, 2.904, 8.682], [-4.494, 5.808, 8.682], [-1.54, 1.452, 8.845], [-1.54, 4.356, 8.845], [-1.54, 7.26, 8.845], [-0.0, 8.712, 9.249], [-0.0, 2.904, 9.249], [-0.0, 5.808, 9.249], [-2.729, 0.0, 9.819], [-2.729, 2.904, 9.819], [-2.729, 5.808, 9.819], [-6.259, 0.0, 9.819], [-6.259, 2.904, 9.819], [-6.259, 5.808, 9.819], [-2.995, 1.451, 11.398], [-2.992, 4.357, 11.398], [-2.992, 7.261, 11.399], [-0.009, -0.001, 11.339], [-0.01, 2.904, 11.334], [-0.006, 5.81, 11.338], [-6.007, 1.454, 11.398], [-6.004, 4.359, 11.396], [-6.002, 7.264, 11.397], [-4.498, -0.002, 12.244], [-4.499, 2.902, 12.236], [-4.494, 5.811, 12.241], [-7.266, 0.002, 12.367], [-7.271, 2.909, 12.363], [-7.263, 5.814, 12.366], [-1.736, -0.002, 12.371], [-1.734, 2.901, 12.369], [-1.731, 5.808, 12.371], [-7.463, 1.465, 13.953], [-7.458, 4.364, 13.95], [-7.456, 7.267, 13.953], [-4.51, 1.458, 13.99], [-4.499, 4.354, 13.983], [-4.496, 7.261, 13.993], [-1.541, 1.455, 13.955], [-1.54, 4.353, 13.956], [-1.536, 7.259, 13.957], [-0.01, 0.005, 14.541], [-0.014, 2.91, 14.573], [0.009, 5.816, 14.556], [-3.025, -0.006, 14.675], [-3.034, 2.891, 14.665], [-3.008, 5.793, 14.676], [-5.989, 0.011, 14.676], [-5.984, 2.92, 14.659], [-5.962, 5.817, 14.668], [-10.105, 11.457, 16.865], [-9.199, 8.784, 16.832], [-8.448, 6.061, 16.838], [-7.434, 12.169, 16.919], [-12.767, 10.608, 16.954], [-11.999, 7.969, 16.902], [-11.176, 5.329, 16.902], [-6.433, 9.612, 16.906], [-14.716, 6.973, 16.91], [-13.819, 13.121, 17.035], [-9.275, 13.13, 19.02], [-8.345, 10.49, 19.017], [-7.478, 7.88, 18.994], [-6.616, 5.276, 19.047], [-11.932, 12.283, 19.06], [-11.013, 9.661, 19.01], [-10.165, 7.044, 18.991], [-14.648, 11.362, 19.068], [-13.737, 8.773, 19.031], [-12.87, 6.188, 19.044], [-10.156, 11.385, 21.2], [-9.257, 8.772, 21.2], [-8.358, 6.158, 21.2], [-7.46, 12.257, 21.2], [-12.852, 10.514, 21.2], [-11.954, 7.9, 21.2], [-11.055, 5.286, 21.2], [-6.561, 9.643, 21.2], [-14.65, 7.029, 21.2], [-13.751, 13.128, 21.2], [-9.257, 13.128, 23.238], [-8.358, 10.514, 23.238], [-7.46, 7.9, 23.238], [-6.561, 5.286, 23.238], [-11.954, 12.257, 23.238], [-11.055, 9.643, 23.238], [-10.156, 7.029, 23.238], [-14.65, 11.385, 23.238], [-13.751, 8.772, 23.238], [-12.852, 6.158, 23.238]]}, "structure_relaxed_by_DFT": {"cell_angstrom": [[0.0, 8.713, 0.0], [-8.988, 0.0, 0.0], [0.0, 0.0, 28.738]], "elements": ["Ta", "Ta", "Ta", "Ta", "Ta", "Ta", "Ta", "Ta", "Ta", "N", "N", "N", "N", "N", "N", "N", "N", "N", "Ta", "Ta", "Ta", "Ta", "Ta", "Ta", "Ta", "Ta", "Ta", "N", "N", "N", "N", "N", "N", "N", "N", "N", "Ta", "Ta", "Ta", "Ta", "Ta", "Ta", "Ta", "Ta", "Ta", "N", "N", "N", "N", "N", "N", "N", "N", "N", "Ta", "Ta", "Ta", "Ta", "Ta", "Ta", "Ta", "Ta", "Ta", "N", "N", "N", "N", "N", "N", "N", "N", "N", "Ag", "Ag", "Ag", "Ag", "Ag", "Ag", "Ag", "Ag", "Ag", "Ag", "Ag", "Ag", "Ag", "Ag", "Ag", "Ag", "Ag", "Ag", "Ag", "Ag", "Ag", "Ag", "Ag", "Ag", "Ag", "Ag", "Ag", "Ag", "Ag", "Ag", "Ag", "Ag", "Ag", "Ag", "Ag", "Ag", "Ag", "Ag", "Ag", "Ag"], "positions_angstrom": [[-2.825, 1.452, 6.363], [-2.825, 4.356, 6.363], [-2.825, 7.26, 6.363], [-0.002, 0.0, 6.491], [-0.002, 2.905, 6.491], [-0.002, 5.809, 6.491], [-6.167, 1.452, 6.363], [-6.167, 4.356, 6.363], [-6.167, 7.26, 6.363], [-4.496, 8.713, 6.464], [-4.496, 2.904, 6.464], [-4.496, 5.808, 6.464], [-7.264, 8.712, 5.5], [-7.264, 2.904, 5.5], [-7.264, 5.808, 5.5], [-1.728, 0.0, 5.5], [-1.728, 2.904, 5.5], [-1.728, 5.809, 5.5], [-7.449, 1.452, 8.846], [-7.449, 4.356, 8.846], [-7.449, 7.26, 8.846], [-4.494, 8.713, 8.682], [-4.494, 2.904, 8.682], [-4.494, 5.808, 8.682], [-1.54, 1.452, 8.845], [-1.54, 4.356, 8.845], [-1.54, 7.26, 8.845], [-0.0, 8.712, 9.249], [-0.0, 2.904, 9.249], [-0.0, 5.808, 9.249], [-2.729, 0.0, 9.819], [-2.729, 2.904, 9.819], [-2.729, 5.808, 9.819], [-6.259, 0.0, 9.819], [-6.259, 2.904, 9.819], [-6.259, 5.808, 9.819], [-3.006, 1.451, 11.4], [-3.003, 4.356, 11.404], [-3.002, 7.26, 11.401], [-0.005, -0.0, 11.326], [-0.007, 2.904, 11.327], [-0.001, 5.811, 11.327], [-5.995, 1.454, 11.402], [-5.99, 4.358, 11.402], [-5.989, 7.263, 11.401], [-4.5, -0.001, 12.223], [-4.501, 2.903, 12.22], [-4.494, 5.81, 12.223], [-7.259, 0.003, 12.348], [-7.261, 2.908, 12.344], [-7.253, 5.817, 12.346], [-1.74, -0.003, 12.348], [-1.744, 2.9, 12.348], [-1.735, 5.808, 12.348], [-7.466, 1.46, 13.931], [-7.463, 4.363, 13.927], [-7.46, 7.265, 13.93], [-4.507, 1.454, 13.97], [-4.499, 4.355, 13.977], [-4.494, 7.26, 13.972], [-1.54, 1.45, 13.929], [-1.536, 4.352, 13.933], [-1.535, 7.258, 13.931], [-0.013, 0.004, 14.502], [-0.02, 2.908, 14.509], [0.011, 5.816, 14.504], [-3.014, -0.019, 14.618], [-3.024, 2.877, 14.623], [-2.989, 5.787, 14.625], [-5.999, 0.019, 14.626], [-6.01, 2.927, 14.62], [-5.973, 5.829, 14.623], [-10.027, 11.472, 16.785], [-9.187, 8.77, 16.789], [-8.442, 6.033, 16.78], [-7.347, 12.156, 16.834], [-12.705, 10.641, 16.848], [-11.989, 7.992, 16.819], [-11.166, 5.34, 16.812], [-6.397, 9.566, 16.816], [-14.72, 6.912, 16.808], [-13.765, 13.115, 16.974], [-9.254, 13.122, 18.93], [-8.3, 10.487, 18.917], [-7.457, 7.862, 18.903], [-6.599, 5.257, 18.963], [-11.901, 12.288, 18.972], [-10.984, 9.673, 18.915], [-10.164, 7.041, 18.899], [-14.609, 11.348, 18.974], [-13.712, 8.769, 18.93], [-12.864, 6.19, 18.956], [-10.143, 11.384, 21.093], [-9.244, 8.77, 21.093], [-8.346, 6.156, 21.093], [-7.447, 12.255, 21.093], [-12.839, 10.512, 21.093], [-11.94, 7.898, 21.093], [-11.042, 5.285, 21.093], [-6.548, 9.641, 21.093], [-14.637, 7.027, 21.093], [-13.738, 13.126, 21.093], [-9.244, 13.126, 23.131], [-8.345, 10.512, 23.131], [-7.447, 7.898, 23.131], [-6.548, 5.285, 23.131], [-11.94, 12.255, 23.131], [-11.042, 9.641, 23.131], [-10.143, 7.027, 23.131], [-14.637, 11.384, 23.131], [-13.738, 8.77, 23.131], [-12.839, 6.156, 23.131]]}, "run_times": ["search of a film's placings with PET-MAD (112 atoms): 55 s on 16 vCPUs (AMD EPYC).", "r²SCAN+rVV10 relaxation of a slab, 5 runs (40 to 112 atoms): 78 to 704 s each on 16 vCPUs (AMD EPYC, Intel Xeon)."]}